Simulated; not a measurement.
{"material": "amorphous SiO₂/largely crystalline HfO₂ with an oxide layer of 75% Po and 25% La", "family": "dipole layers between amorphous silica and largely crystalline hafnia", "design": {"dopant": "La", "codopant": "Po", "share": 75}, "added_cations_1e14_per_cm2": {"La": 1.81, "Po": 5.44}, "method": "Learned potentials made this structure. NEP89 quenched the two films, and PET-MAD relaxed them, and then, with every mass set to 25 u, melted the middle of the stack at 5000 K, held it at 3200 K for 4.5 ps, cooled it to 1400 K in 9 ps and then to 100 K, and relaxed it. r²SCAN at 500 eV (PAW, Γ point, dipole correction) then relaxed it for up to 12 steps, towards 0.12 eV/Å. Atoms tagged 0 stayed where the potentials put them, and those tagged 2 moved as one body. The undoped stacks' and crystalline oxides' values were calculated beforehand in the DFT code, with the same PAW files. A threshold shift is the vacuum step of a blank, which is the same stack with a layer of HfO₂, less this stack's.", "check_against_measurements": "This method missed its check: for six elements, differences between mean shifts were 0.32 V off, where 0.25 was allowed and predicting no change gives 0.44. That supports a large change's direction, and not its size. The other quantities are unchecked. No measured shift was compared for Po.", "limits": "There is no silicon channel, gate metal or fixed charge, and the layer was put at the interface by hand. The potentials have no explicit long-range electrostatics. PET-MAD's energies favour large dipoles more than r²SCAN's do, so it probably exaggerates differences between layers. The slab's free faces can set its gap. The melt's height is fixed by an assumed volume for each oxide, which the added thickness mostly repeats.", "note": "This is one small glass. Its step scatters from glass to glass by 0.6 to 1.2 V, depending on the layer, so only the mean of many is a prediction. A state's shares are as the DFT code divides it among the atoms, and another division would give other shares.", "zero_of_the_shifts": "The blank only adds HfO₂ to HfO₂, which should shift nothing, yet its vacuum step lies 0.26 ± 0.05 V from that of the stack with no layer, for an unknown cause. So the zero of these shifts is unsure by about that much, and those from the blank were mostly more negative than the measured ones.", "threshold_shift_of_all_cells_V": {"mean": -0.697, "standard_error": 0.066, "cells": 127, "mean_from_the_stack_with_no_layer": -0.438}, "r2SCAN": {"vacuum_step_hafnia_less_silica_eV": 0.062, "slab_gap_eV": 2.688, "highest_filled_state_shares": {"Si": 0.0, "O": 0.85, "Hf": 0.03, "Po": 0.11, "La": 0.01}, "lowest_empty_state_shares": {"Si": 0.03, "O": 0.48, "Hf": 0.01, "Po": 0.48, "La": 0.0}, "threshold_shift_V": -1.435, "largest_force_left_eV_per_angstrom": 0.787, "dopants": {"La": {"effective_coordination_number": 6.27, "oxygen_bond_angstrom": 2.489, "share_of_its_oxygens_on_Si": 0.29, "share_of_its_oxygens_on_Hf": 0.86}, "Po": {"effective_coordination_number": 4.2, "oxygen_bond_angstrom": 2.121, "share_of_its_oxygens_on_Si": 0.36, "share_of_its_oxygens_on_Hf": 0.72}}, "Si_O_Si_bridges": 40, "oxygens_on_one_Si": 16, "O_O_bonds": 0}, "structure_from_the_learned_potentials": {"cell_angstrom": [10.5, 10.5, 29.0], "elements": "Si Si Si O Si O Si O O O O Si Si Si Si O O Si O Si Si O O Si O Si O O Si O O Si O Si O Si Si O Si Si Si O O O O O O O O Si O O O O Si O O O O O O O O O O O O O O O O O O Hf Hf O O O O O O O O O Hf O O O O O O O O Hf O O O Hf O Hf O O Hf O Hf Hf Hf O O O Hf O O Hf Hf O O Hf O O Hf Hf O O O Hf Hf O O Hf Hf O Hf O O O O Hf Hf O O Hf O O O O Po O Po Po O O Po La O La O O O O O O O Po O Po O", "tags": "10111100011101110101110110100110100001000111000001010100100100000101011121111211211122212221211122121122112222222211222211212111121121211212122111111111111111111111111", "positions_angstrom": [[5.587, 5.667, 10.886], [4.583, 10.281, 5.926], [3.308, 7.4, 10.926], [8.807, 6.678, 10.121], [1.824, 7.41, 16.12], [8.355, 4.06, 9.888], [7.96, 3.932, 8.312], [3.571, 0.845, 5.168], [2.392, 4.998, 7.43], [5.61, 5.614, 14.202], [5.908, 6.565, 9.557], [8.516, 5.309, 10.911], [2.43, 1.911, 5.685], [3.465, 0.038, 10.939], [5.209, 2.566, 10.317], [2.802, 0.575, 9.524], [4.439, 0.126, 7.529], [2.381, 0.133, 16.011], [9.932, 1.533, 7.184], [1.535, 3.451, 14.695], [9.468, 10.208, 10.69], [6.665, 2.027, 10.722], [4.771, 2.489, 8.707], [4.135, 9.931, 13.578], [5.046, 4.153, 10.684], [3.667, 1.329, 8.331], [3.117, 6.554, 9.536], [2.744, 3.464, 5.257], [8.448, 7.494, 6.483], [4.709, 8.305, 17.196], [0.151, 0.454, 11.554], [3.612, 7.319, 6.213], [2.814, 3.11, 15.607], [7.721, 10.218, 5.744], [0.664, 5.128, 5.564], [2.115, 6.365, 8.262], [6.062, 6.389, 7.952], [1.973, 7.315, 11.864], [2.249, 4.91, 5.805], [8.604, 1.15, 8.038], [9.87, 1.815, 5.581], [2.946, 0.945, 17.278], [10.132, 8.865, 10.05], [7.06, 5.483, 11.704], [9.361, 3.34, 5.243], [0.924, 1.578, 5.116], [7.606, 2.42, 7.853], [9.434, 7.773, 7.761], [8.337, 8.736, 5.442], [9.918, 7.471, 9.242], [4.711, 6.505, 7.091], [4.253, 1.516, 11.149], [7.852, 10.403, 7.357], [9.452, 7.387, 18.096], [9.651, 4.77, 5.987], [9.295, 4.494, 7.559], [0.682, 6.495, 9.022], [6.132, 10.405, 5.399], [3.072, 6.178, 5.157], [9.716, 4.965, 11.943], [4.128, 8.732, 5.627], [7.008, 7.414, 7.177], [8.808, 6.131, 5.652], [6.715, 4.896, 7.941], [2.352, 7.602, 7.223], [1.927, 9.066, 16.044], [8.712, 0.802, 5.001], [4.539, 6.599, 11.68], [2.51, 1.845, 7.312], [9.08, 0.792, 9.528], [1.562, 4.675, 13.574], [3.791, 8.941, 10.564], [8.748, 1.783, 23.925], [8.478, 6.82, 19.816], [0.476, 8.683, 18.525], [2.087, 8.913, 19.663], [4.695, 5.179, 20.253], [8.717, 3.534, 21.971], [4.732, 8.906, 20.326], [6.229, 2.576, 13.665], [1.063, 8.769, 23.999], [6.708, 7.24, 18.877], [5.101, 3.244, 18.245], [4.758, 1.714, 20.418], [4.872, 5.271, 22.455], [8.751, 8.776, 23.935], [8.715, 0.023, 21.979], [5.546, 0.359, 17.588], [5.992, 3.525, 22.159], [3.502, 1.776, 23.937], [8.72, 7.034, 21.97], [9.702, 1.84, 20.422], [0.747, 7.028, 22.17], [3.777, 3.426, 19.772], [9.434, 9.056, 16.269], [2.237, 2.039, 19.483], [3.503, 8.767, 23.925], [7.461, 7.025, 23.552], [9.061, 7.719, 13.763], [10.128, 5.28, 22.457], [9.968, 5.399, 20.308], [0.402, 3.649, 15.825], [7.456, 3.529, 23.551], [3.468, 7.005, 21.977], [6.461, 4.75, 18.177], [9.001, 0.06, 19.887], [10.128, 8.774, 22.468], [3.462, 0.028, 21.981], [3.463, 3.516, 21.972], [3.501, 5.262, 23.932], [10.128, 1.777, 22.464], [1.061, 1.778, 23.994], [1.058, 5.277, 23.989], [7.459, 0.027, 23.56], [7.023, 4.354, 14.144], [0.969, 0.919, 15.876], [0.74, 3.527, 22.173], [2.212, 0.023, 23.569], [6.312, 8.772, 23.983], [0.741, 0.024, 22.185], [8.953, 3.53, 16.594], [9.056, 3.653, 19.814], [6.307, 5.276, 23.981], [7.83, 3.073, 18.32], [8.748, 5.284, 23.922], [8.923, 6.935, 16.032], [7.022, 1.191, 12.51], [8.813, 2.291, 12.827], [1.729, 7.176, 17.695], [2.211, 7.019, 23.562], [1.66, 2.775, 17.619], [2.578, 4.297, 18.376], [4.871, 1.776, 22.461], [6.833, 3.73, 16.016], [6.309, 1.782, 23.984], [7.27, 9.92, 19.403], [7.478, 5.037, 19.946], [4.879, 8.771, 22.459], [4.881, 6.891, 15.582], [5.987, 0.026, 22.175], [8.275, 5.428, 17.273], [2.212, 3.523, 23.56], [5.993, 7.021, 22.161], [8.803, 5.108, 14.819], [7.544, 10.257, 14.248], [2.941, 6.674, 15.286], [6.576, 9.139, 17.626], [7.017, 7.602, 15.403], [9.686, 0.096, 14.989], [0.493, 6.392, 13.156], [0.436, 6.884, 15.395], [3.581, 0.287, 14.877], [7.148, 8.425, 13.429], [5.094, 2.081, 16.222], [10.298, 10.498, 18.407], [3.816, 7.032, 19.18], [4.648, 8.498, 14.113], [5.066, 5.732, 17.154], [5.469, 10.429, 12.791], [2.937, 10.248, 12.47], [8.731, 1.608, 15.89], [8.165, 10.008, 11.624], [9.806, 8.682, 20.292], [0.079, 2.492, 11.934], [10.308, 3.347, 18.195], [3.555, 0.051, 19.715], [1.141, 2.204, 13.624]]}, "structure_after_r2SCAN": {"cell_angstrom": [10.5, 10.5, 29.0], "elements": "Si Si Si O Si O Si O O O O Si Si Si Si O O Si O Si Si O O Si O Si O O Si O O Si O Si O Si Si O Si Si Si O O O O O O O O Si O O O O Si O O O O O O O O O O O O O O O O O O Hf Hf O O O O O O O O O Hf O O O O O O O O Hf O O O Hf O Hf O O Hf O Hf Hf Hf O O O Hf O O Hf Hf O O Hf O O Hf Hf O O O Hf Hf O O Hf Hf O Hf O O O O Hf Hf O O Hf O O O O Po O Po Po O O Po La O La O O O O O O O Po O Po O", "tags": "10111100011101110101110110100110100001000111000001010100100100000101011121111211211122212221211122121122112222222211222211212111121121211212122111111111111111111111111", "positions_angstrom": [[5.583, 5.726, 10.874], [4.583, 10.281, 5.926], [3.302, 7.465, 10.933], [8.849, 6.761, 10.129], [2.356, 7.667, 16.091], [8.405, 4.094, 9.862], [7.96, 3.932, 8.312], [3.571, 0.845, 5.168], [2.392, 4.998, 7.43], [6.277, 6.042, 14.188], [5.901, 6.614, 9.536], [8.546, 5.361, 10.859], [2.43, 1.911, 5.685], [3.533, 0.079, 10.949], [5.217, 2.621, 10.304], [2.827, 0.591, 9.535], [4.439, 0.126, 7.529], [2.792, 0.428, 15.916], [9.932, 1.533, 7.184], [1.914, 3.659, 14.474], [9.68, 10.315, 10.657], [6.7, 2.119, 10.646], [4.771, 2.489, 8.707], [4.502, 10.124, 13.52], [5.042, 4.216, 10.64], [3.667, 1.329, 8.331], [3.107, 6.593, 9.537], [2.744, 3.464, 5.257], [8.448, 7.494, 6.483], [5.236, 8.718, 17.108], [0.432, 0.63, 11.355], [3.612, 7.319, 6.213], [3.243, 3.409, 15.357], [7.721, 10.218, 5.744], [0.664, 5.128, 5.564], [2.115, 6.365, 8.262], [6.062, 6.389, 7.952], [1.972, 7.445, 11.838], [2.249, 4.91, 5.805], [8.604, 1.15, 8.038], [9.87, 1.815, 5.581], [3.297, 1.381, 17.105], [10.243, 8.936, 9.99], [7.086, 5.55, 11.615], [9.361, 3.34, 5.243], [0.924, 1.578, 5.116], [7.606, 2.42, 7.853], [9.434, 7.773, 7.761], [8.337, 8.736, 5.442], [9.966, 7.524, 9.237], [4.711, 6.505, 7.091], [4.246, 1.601, 11.132], [7.852, 10.403, 7.357], [10.19, 7.751, 17.953], [9.651, 4.77, 5.987], [9.295, 4.494, 7.559], [0.673, 6.478, 8.997], [6.132, 10.405, 5.399], [3.072, 6.178, 5.157], [9.668, 4.992, 11.95], [4.128, 8.732, 5.627], [7.008, 7.414, 7.177], [8.808, 6.131, 5.652], [6.715, 4.896, 7.941], [2.352, 7.602, 7.223], [2.381, 9.354, 16.233], [8.712, 0.802, 5.001], [4.539, 6.645, 11.674], [2.51, 1.845, 7.312], [9.118, 0.844, 9.515], [1.87, 4.995, 13.512], [3.842, 8.993, 10.539], [9.569, 2.308, 23.758], [9.25, 7.369, 19.718], [1.269, 9.088, 18.381], [2.851, 9.285, 19.479], [5.57, 5.574, 19.964], [9.538, 4.058, 21.804], [5.558, 9.468, 20.053], [6.572, 2.948, 13.506], [1.884, 9.294, 23.832], [7.493, 7.942, 18.822], [5.657, 3.625, 18.058], [5.458, 2.234, 20.235], [5.693, 5.796, 22.288], [9.572, 9.3, 23.768], [9.536, 0.547, 21.812], [5.777, 0.775, 17.778], [6.813, 4.049, 21.992], [4.323, 2.3, 23.77], [9.541, 7.558, 21.803], [10.522, 2.388, 20.237], [1.568, 7.552, 22.003], [4.364, 3.877, 19.637], [9.719, 9.514, 16.256], [2.849, 2.56, 19.324], [4.324, 9.291, 23.758], [8.282, 7.549, 23.385], [9.494, 8.225, 13.802], [10.949, 5.804, 22.29], [10.752, 5.919, 20.146], [0.771, 3.773, 15.598], [8.277, 4.053, 23.384], [4.289, 7.529, 21.81], [6.987, 5.145, 18.331], [9.858, 0.609, 19.684], [10.949, 9.299, 22.301], [4.283, 0.553, 21.814], [4.284, 4.04, 21.805], [4.322, 5.787, 23.764], [10.949, 2.301, 22.297], [1.882, 2.302, 23.827], [1.879, 5.802, 23.822], [8.28, 0.551, 23.392], [7.556, 4.678, 13.981], [1.424, 1.079, 15.406], [1.561, 4.051, 22.006], [3.033, 0.547, 23.402], [7.133, 9.297, 23.816], [1.562, 0.549, 22.018], [9.419, 3.893, 16.546], [9.779, 4.199, 19.72], [7.128, 5.8, 23.814], [8.415, 3.558, 18.327], [9.569, 5.808, 23.755], [9.399, 7.413, 16.049], [7.258, 1.452, 12.451], [9.154, 2.39, 12.747], [2.324, 7.36, 17.65], [3.032, 7.543, 23.395], [2.228, 3.272, 17.525], [3.234, 4.774, 18.165], [5.692, 2.301, 22.294], [7.44, 3.958, 15.783], [7.13, 2.306, 23.817], [8.093, 10.747, 19.095], [8.245, 5.626, 19.885], [5.7, 9.295, 22.292], [5.43, 7.261, 15.615], [6.808, 0.55, 22.008], [8.676, 5.839, 17.109], [3.033, 4.047, 23.393], [6.814, 7.546, 21.994], [9.377, 5.604, 14.615], [7.747, 10.638, 14.227], [3.489, 7.003, 15.232], [7.089, 9.702, 17.639], [7.472, 8.052, 15.45], [9.982, 0.473, 14.926], [0.539, 6.5, 13.262], [0.925, 7.27, 15.332], [4.061, 0.478, 14.85], [7.534, 8.762, 13.454], [5.516, 2.482, 16.101], [11.166, 10.942, 18.213], [4.418, 7.499, 19.103], [5.154, 8.745, 14.041], [5.726, 6.167, 17.191], [5.728, 10.69, 12.628], [3.183, 10.28, 12.534], [9.173, 1.898, 16.047], [8.453, 10.172, 11.689], [10.542, 9.181, 20.107], [0.302, 2.664, 11.715], [10.902, 3.934, 18.032], [4.348, 0.565, 19.492], [1.537, 2.508, 13.281]]}, "run_times": ["melt and quench of 2 cells with the learned potential PET-MAD, 64 runs (167 atoms): 2,121 to 5,614 s each on 4 vCPUs (AMD EPYC, Intel Xeon).", "r²SCAN relaxation, 128 runs (167 atoms): 525 to 2,650 s each on 16 vCPUs (AMD EPYC, Intel Xeon).", "HSE06 single point, 4 runs (167 atoms): 605 to 1,013 s each on 16 vCPUs (AMD EPYC)."]}